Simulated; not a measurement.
{"formula": "Y2GeMoO8", "space_group": "I-4", "property": "refractive index and optical absorption", "method": {"name": "r²SCAN by independent particles, moved to HSE06's gap, without excitons, local fields, phonons or spin–orbit coupling", "program": "dft", "known_error": "In our tests on 54 crystals with direct gaps over 1.2 eV, it missed the refractive index measured below the gap by 3% on average, while Abbe numbers were about a quarter too high, and absorption near the edge was often only half the measured."}, "notes": ["The onsets share the error of HSE06's gap. In our tests on 25 oxides of early transition metals to which it gave 2 to 4 eV, HSE06 missed the measured gap, mostly an edge of absorption, by 0.4 eV on average, and was usually too wide.", "Coordinates of k are in the reciprocal axes of the conventional cell.", "The remaining notes are on the crystal's structure and ground state.", "The gap in r²SCAN is typically 20 to 30% too narrow, by our tests."], "structure": {"cell": {"a": 5.093, "c": 11.037}, "sites": [["Y", "2a", 0, 0, 0], ["Y", "2c", 0, 0.5, 0.25], ["Ge", "2b", 0, 0, 0.5], ["Mo", "2d", 0, 0.5, 0.75], ["O", "8g", 0.1559, 0.2418, 0.8318], ["O", "8g", 0.1671, 0.7575, 0.4134]], "relaxed_in": "r²SCAN", "starting_structure": "a guess, made by putting other elements into another crystal's structure, and relaxing or resizing it with learned potentials"}, "values": {"refractive_index_at_long_wavelengths": 2.08, "electronic_permittivity": 4.33, "refractive_index_at_589_nm": 2.14, "refractive_index_at_589_nm_by_polarisation": {"across c": 2.17, "along c": 2.06}, "birefringence_at_long_wavelengths": 0.098, "birefringence_at_589_nm": 0.114, "abbe_number": 27, "onset_of_direct_absorption_at_1_per_μm_eV": 4.03, "onset_above_band_gap_eV": 0.15, "onset_of_direct_absorption_at_10_per_μm_eV": 4.1, "direct_absorption_at_589_nm_per_μm": 0, "efficiency_of_an_ideal_solar_cell_0.5_μm_thick_by_direct_absorption_percent": 0.0}, "ground_state": {"method": "r²SCAN", "program": "dft", "energy_above_hull_meV_per_atom": 0, "magnetic_order": "none"}, "notes_on_the_results": {"notes": ["Every transition is moved up by 1.08 eV, which makes the least direct gap 4.03 eV, as in HSE06. The band gap in HSE06 is 3.88 eV, and without phonons nothing is absorbed between the two.", "The transition across r²SCAN's least direct gap, at the zone-boundary point k = (0, 0, 1), is weak: its Kane energy 2|p|²/m is 0.14 eV, as a mean over polarisations (0.22 across c and 0.00 along c). That is summed over the 2 transitions within about 0.03 eV of the lowest. The first transition at that point whose mean Kane energy is 1 eV or more lies 2.66 eV higher. But absorption is strong just above that gap, so the transition across the least direct gap doesn't describe the edge.", "Some polarisation reaches 1 per μm at 4.03 eV, and at 4.12 eV all of them do, a spread of 0.09 eV. By axis, it is first reached at 4.03 eV across c and 4.12 eV along c.", "Up to 11 eV, the mean ε₂, smoothed, has peaks of 1.9 at 5.1 eV, 4.4 at 6.7 eV and 5.9 at 9.5 eV."]}, "run_times": {"this_property": ["HSE06 single point with band energies (12 atoms, 75 k-points, bands at 6 k-points): 29 s on 16 vCPUs (AMD EPYC).", "r²SCAN single point with independent-particle optics, 2 runs (12 atoms, 128 k-points): 17 s (1 k-point for the optics, 34 empty bands) and 2.8 min (48 empty bands) on 4 vCPUs (AMD EPYC).", "Together these used 20 vCPU-minutes."]}}